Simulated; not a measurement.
{"title": "Selective deposition: binding and first reactions of Hf(NMe₂)₄ [tetrakis(dimethylamido)hafnium] on amorphous Ta₂O₅ with 4.7 OH per nm²", "notation": "A star marks what is bound to the surface. NMe₂ is dimethylamido.", "series": [{"series": "Selective deposition: Hf(NMe₂)₄ [tetrakis(dimethylamido)hafnium] on each surface", "what_changes": "the surface"}, {"series": "Selective deposition: each precursor on amorphous Ta₂O₅ with 4.7 OH per nm²", "what_changes": "the precursor"}], "method": {"slab": "The slab was cut from a glass that the learned potential PET-MAD-S 1.6 quenched from the melt, and that r²SCAN+rVV10 relaxed to zero stress. Its lower part is held, and carries three split water molecules. That potential placed the water, and annealed the slab, and r²SCAN+rVV10 then chose among several forms. For this record DFT relaxed all but the 49 held atoms of the slab's 102 (Ta₂₄H₁₂O₆₆), in a periodic cell of 11.13 by 11.42 Å at 92° (1.27 nm²) that is 35 Å high.", "dft": "Plane-wave PAW DFT, with a cutoff of 540 eV (around which the plane waves fade out), the Γ point alone, Gaussian smearing of 0.01 eV and a dipole correction. Each gas is one molecule in a box, at the same cutoff. Structures were converged on r²SCAN+rVV10's own forces, to 0.03 eV/Å unless a doubt says otherwise, by our optimiser, in which a learned potential only chooses the next point. Each energy is then a single point with a search for lower electronic states, magnetic ones included. The values in HSE06-D3(BJ), optB88-vdW, rev-vdW-DF2 and ωB97M-V are such single points on r²SCAN+rVV10's structures, and not those methods' own minima or saddles. The values on a finer k-mesh are single points on the same structures.", "search_for_poses": "Poses of the whole molecule were proposed by the learned potential PET-MAD-S 1.6.0 and another learned potential, from 240 starts and by brief heating. DFT relaxed 6 of the lowest. The bound state is the lowest that stayed whole, of those and of the reactions' own starts, and a lower one may exist.", "search_for_reactions": "The sorts of reaction were chosen by rule, from the molecule's groups and the face's sites. Each was searched with the potential PET-MAD (PET-MAD-S 1.6, learned from r²SCAN without spin), with D3(BJ) added, from many docked starts at a few sites of each kind and from the lowest poses, by climbing from half-made bonds and by driving them. A second search with a learned potential proposed further paths. DFT followed the likeliest paths of the likeliest sorts, going by their tops and by how firmly their products are held. A product is its own path's, and a lower one may lie at another site. A saddle has a negative curvature in DFT, and was followed down on both sides. No barrier was searched for between the gas, the bound state and a path's own start. A lower path, or another reaction altogether, may exist.", "warnings": "The optimiser's points go through the program's interface for dynamics, which can warn of a trajectory's energy whenever the search jumps to an unrelated structure. A real change of electronic state at a given structure shows against its single point, and is then listed as a doubt.", "states": "All of these are r²SCAN+rVV10's, unless a key names another method. An atom's number is its place in the cell, and a bonded neighbour is any atom within about 1.3 times the sum of the covalent radii, which at a saddle can be a mere contact. Energies count from the surface before the step, with any arriving gas far away. An imaginary wavenumber is from DFT's curvature along a direction that the optimiser's model gave, so its size is a lower limit. A slab's gap and edges are those of the whole thin slab at its k-points, surface states and underside included, so they aren't the material's own. Where a molecule has no bound empty level, its LUMO is a state of its box. The dipole is the whole cell's, and is positive where its positive end is on top. Positions are those of the molecule and the atoms that hold it, with the vacuum along +z."}, "known_errors": ["This method's transition states missed our check against measurements: r²SCAN+rVV10 put 18 of 19, mostly of small molecules on silicon and metals, lower against the gas than experiments do, and was off by 0.38 eV on average (76% of their mean size, or 3.7 decades in a rate at 250 °C), and rev-vdW-DF2 by 0.30 eV (59%). A second check judged r²SCAN+rVV10's mean errors by pass marks that we fixed beforehand. Its measurements are mostly of small molecules, and its desorptions mostly of weakly bound ones, near 200 K. The 55 free-energy barriers to desorption from metals were 22% off, mostly too high, which passes, but is no better than guessing one value for all (rev-vdW-DF2 was 30% off, mostly too low, and misses). Without Au and Ag r²SCAN+rVV10's error is 32%, which would miss. The 31 on bare oxides and graphite were 18% off, which passes (rev-vdW-DF2 was 29% off, and misses). The 20 prefactors of desorption were 1.5 decades off, mostly too high, which only just passes, but is no better than guessing one value for all. The 16 free-energy barriers to a first reaction on metals were 26% off, mostly too low, which misses (rev-vdW-DF2 was 26% off, mostly too low, and misses). The 14 free-energy barriers to a layer's decomposition on metals were 51% off, mostly too high, which misses, and is no better than guessing one value for all (rev-vdW-DF2 was 50% off, and misses). The worst was four times too high, in a perfect layer that left its fragments no free site, and 3 more layers gave no value. The 10 chances that a precursor reacts at a collision were 4.2 decades off, too high in 8, which misses, and is no better than guessing one value for all (rev-vdW-DF2 was 4.0 decades off, too high in 8, and misses). About half of those references are our estimates from the dose that saturates a face, whereas the calculation is for its best site. The 12 chances that H₂ or CH₄ reacts at a collision with a metal were 1.6 decades off, too high in 12, which passes (rev-vdW-DF2 was 1.0 decades off, too high in 10, and passes). The 43 full layers' densities were 27% off, which misses. On metals the outcome was right for 42 of 43 molecules that react on heating, and 18 of 27 that leave whole, which misses. Another 5 of its slowest cases hadn't ended. No rate was checked for a precursor of Mo, Ru or Hf, on a native oxide, or for any precursor on a layer.", "In r²SCAN+rVV10, 39 bound states moved by 0.02 eV on average (1% of the binding), and by 0.2 eV at most. The tops of 34 fastest reactions moved by 0.11 eV (11% of the barrier): four were lower by 0.1 to 0.5 eV, and three were higher, the worst by 0.8 and 1.2 eV. Once a slower reaction's top fell by 0.5 eV, which made it the fastest. Both searches share their potentials and their rules for sites, so they can miss the same path.", "Outside the rates, energies are electronic ones, extrapolated to no smearing, with no zero-point, thermal or entropy terms and no spin–orbit coupling. They hold for this slab and coverage, and the slab's size wasn't varied for this case.", "The face is one ideal slab, without steps, defects or impurities other than any that its description names, and it carries one such molecule in each cell.", "These are calculated steps on ideal slabs, and no forecast of whether or where a film grows, even where the methods agree. A rule that we built on such steps called 22 of 50 published cases of selective deposition rightly (44%), where always saying “no selectivity” gets 25.", "The Ta₂O₅ slab isn't in its lowest form. The values here count from the slab as it was prepared, unless they say otherwise."], "doubts": ["This is one patch of 1.3 nm² of one glass, whose sites differ from each other and from other patches'."], "binding": {"value": {"quantity": "adsorption energy, which is negative where it binds. With its sign turned it's the barrier to desorption, if none lies in the way of adsorption", "eV": {"r²SCAN+rVV10": -2.21, "HSE06-D3(BJ)": -2.17, "optB88-vdW": -2.18, "rev-vdW-DF2": -1.83, "ωB97M-V": -2.3, "r²SCAN+rVV10 on a finer k-mesh": -2.21}, "agreement": "The slab's 5 methods with dispersion agree on the sign, and span 0.47 eV, or 21% of r²SCAN+rVV10's value."}, "relaxed_poses_above_the_lowest_in_r²SCAN+rVV10_eV": "0.00 (it reacted), 0.02 (it reacted), 0.54 (it reacted), 0.96, 0.96, 1.04. These are the relaxations' own energies, before any search for a lower magnetic state.", "held_by": "1 bond between its N and the face's Ta, 1 bond between its Hf and the face's O and 1 hydrogen bond between its N and the face's H", "shortest_distances_Å": {"its N to the face's Ta": 2.14, "its Hf to the face's O": 2.17, "its N to the face's H": 1.75}, "its_most_stretched_bond": "Hf–N, by 15%", "states": {"the surface alone": {"bonded_neighbours_Å": {"Ta72": "O56 1.88, O82 1.89, O68 1.90, O66 1.91, O63 2.05", "O82": "H99 0.96, Ta72 1.89"}, "bader_charges_e": {"Ta72": 2.99, "O82": -1.19}, "gap_eV": {"r²SCAN+rVV10": 3.77, "HSE06-D3(BJ)": 4.87}, "band_edges_from_the_vacuum_eV": {"r²SCAN+rVV10": {"highest_filled": -6.63, "lowest_empty": -2.87}, "HSE06-D3(BJ)": {"highest_filled": -7.41, "lowest_empty": -2.54}}, "dipole_e_Å": 0.37}, "the free molecule": {"bonded_neighbours_Å": {"Hf103": "N105 2.03, N123 2.03, N132 2.04, N114 2.04", "N114": "C113 1.44, C115 1.45, Hf103 2.04"}, "bader_charges_e": {"Hf103": 2.4, "N114": -1.27}, "homo_lumo_gap_eV": {"r²SCAN+rVV10": 4.44, "HSE06-D3(BJ)": 4.79}}, "the bound molecule": {"bonded_neighbours_Å": {"Ta72": "O56 1.90, O68 1.92, O66 1.94, O63 2.06, O82 2.12, N114 2.14", "O82": "H99 0.96, Ta72 2.12, Hf103 2.17", "Hf103": "N105 2.01, N123 2.05, N132 2.10, N114 2.34, O82 2.17", "N114": "C113 1.48, C115 1.48, Ta72 2.14, Hf103 2.34"}, "bader_charges_e": {"Ta72": 2.99, "O82": -1.28, "Hf103": 2.49, "N114": -1.28, "sum over the atoms from the gas": 0.25}, "gap_eV": {"r²SCAN+rVV10": 2.36, "HSE06-D3(BJ)": 3.27}, "dipole_e_Å": 0.75}}, "vibrations": {"method": "r²SCAN+rVV10, harmonic, with imaginary wavenumbers written as negative", "moving_atoms": "C8H26HfN4O", "zero_point_energy_less_the_reactants_eV": 0.18, "wavenumbers_per_cm": [3814, 3122, 3114, 3092, 3088, 3080, 3080, 3065, 3063, 3057, 3042, 2991, 2990, 2986, 2983, 2978, 2974, 2965, 2954, 2945, 2941, 2936, 2929, 2927, 2922, 2797, 1511, 1511, 1509, 1505, 1496, 1495, 1493, 1491, 1489, 1485, 1483, 1475, 1474, 1470, 1465, 1461, 1460, 1459, 1456, 1450, 1433, 1431, 1428, 1425, 1283, 1274, 1255, 1252, 1171, 1163, 1160, 1156, 1155, 1151, 1143, 1121, 1111, 1110, 1100, 1098, 1081, 1080, 1066, 1043, 1024, 982, 967, 942, 911, 893, 813, 553, 538, 532, 509, 501, 459, 452, 427, 361, 329, 320, 312, 306, 291, 290, 282, 272, 267, 262, 257, 246, 235, 228, 219, 207, 205, 184, 179, 160, 145, 132, 123, 111, 109, 100, 87, 74, 74, 54, 49, 39, 23, 21]}, "positions_Å": "O56 9.30 3.13 14.71; O63 8.31 5.68 15.21; O66 6.30 4.20 15.13; O68 7.42 2.02 16.40; Ta72 8.01 3.78 15.93; O82 7.04 4.49 17.68; H99 6.09 4.64 17.58; Hf103 7.98 3.28 19.22; C104 9.21 5.05 21.40; N105 8.01 4.56 20.77; C106 6.81 5.20 21.27; H107 9.36 6.12 21.22; H108 9.18 4.90 22.49; H109 10.09 4.52 21.03; H110 6.69 5.03 22.35; H111 5.92 4.82 20.77; H112 6.85 6.29 21.12; C113 10.67 3.15 17.28; N114 9.44 3.94 17.52; C115 9.84 5.31 17.93; H116 11.33 3.66 16.58; H117 11.21 3.02 18.23; H118 10.43 2.17 16.88; H119 10.44 5.27 18.85; H120 8.97 5.94 18.09; H121 10.47 5.77 17.15; C122 9.55 0.64 19.06; N123 9.17 1.76 19.90; C124 9.65 1.57 21.25; H125 9.17 0.76 18.04; H126 9.14 -0.30 19.45; H127 10.65 0.52 19.00; H128 9.32 2.38 21.90; H129 9.27 0.62 21.67; H130 10.75 1.52 21.29; C131 5.84 1.72 20.70; N132 6.12 2.32 19.40; C133 4.88 2.61 18.70; H134 5.24 2.39 21.33; H135 5.29 0.78 20.59; H136 6.77 1.50 21.23; H137 4.33 3.45 19.17; H138 5.05 2.86 17.65; H139 4.21 1.74 18.72"}, "reactions": [{"sort": "exchange of its NMe₂ with the face's O–H", "equation": "O–H* + Hf(NMe₂)₄ → O–Hf(NMe₂)₃* + HNMe₂", "reacting_bonds": {"where_the_path's_search_began": "at an OH bonded to one Ta, with that group's own hydrogen", "bonds_to_form": ["H99–N114", "Hf103–O82"], "bonds_to_break": ["O82–H99"], "bonds_free_to_break_or_stay": ["Hf103–N114"]}, "outcome": "No barrier was found along this path. DFT followed it downhill to the reacted state. It starts 0.45 eV below the reactants apart, with the gas's nearest atom 2.7 Å from one of the surface's.", "values": [{"quantity": "reaction energy with all the products on the surface, from the reactants apart", "eV": {"r²SCAN+rVV10": -2.66, "HSE06-D3(BJ)": -2.75, "optB88-vdW": -2.7, "rev-vdW-DF2": -2.35, "ωB97M-V": -2.73, "r²SCAN+rVV10 on a finer k-mesh": -2.66}, "agreement": "The slab's 5 methods with dispersion agree on the sign, and span 0.40 eV, or 15% of r²SCAN+rVV10's value."}, {"quantity": "reaction energy with the by-product in the gas, from the reactants apart", "eV": {"r²SCAN+rVV10": -1.81, "HSE06-D3(BJ)": -1.95, "optB88-vdW": -1.82, "rev-vdW-DF2": -1.6, "ωB97M-V": -1.84, "r²SCAN+rVV10 on a finer k-mesh": -1.81}, "agreement": "The slab's 5 methods with dispersion agree on the sign, and span 0.35 eV, or 19% of r²SCAN+rVV10's value."}, {"quantity": "desorption energy of the by-product, which includes the surface's relaxation afterwards, with no barrier searched for", "eV": {"r²SCAN+rVV10": 0.85, "HSE06-D3(BJ)": 0.8, "optB88-vdW": 0.87, "rev-vdW-DF2": 0.75, "ωB97M-V": 0.88, "r²SCAN+rVV10 on a finer k-mesh": 0.85}, "agreement": "The slab's 5 methods with dispersion agree on the sign, and span 0.13 eV, or 15% of r²SCAN+rVV10's value."}], "states": [{"state": "the path's start", "is": "no minimum, but the point from which DFT's free relaxation began, as the potential's search placed it", "energy_eV": -0.45, "lengths_Å": {"H99–N114": 2.65, "Hf103–O82": 4.14, "O82–H99": 0.97, "Hf103–N114": 2.05}}, {"state": "the path's end", "is": "a minimum", "energy_eV": -2.66, "lengths_Å": {"H99–N114": 1.02, "Hf103–O82": 2.08, "O82–H99": 2.41, "Hf103–N114": 2.51}, "bonded_neighbours_Å": {"O82": "Ta72 1.81, Hf103 2.08", "H99": "N114 1.02", "Hf103": "N123 2.02, N105 2.04, N132 2.05, N114 2.51, O82 2.08", "N114": "H99 1.02, C115 1.47, C113 1.48, Hf103 2.51"}, "bader_charges_e": {"O82": -1.21, "H99": 0.4, "Hf103": 2.48, "N114": -1.1}, "gap_eV": {"r²SCAN+rVV10": 1.87, "HSE06-D3(BJ)": 2.77}, "dipole_e_Å": 0.66}, {"state": "the surface after the step", "is": "a minimum", "lengths_Å": {"Hf103–O82": 2.03}, "bonded_neighbours_Å": {"O82": "Ta72 1.84, Hf103 2.03", "Hf103": "N132 2.00, N105 2.01, N123 2.01, O82 2.03, C133 2.86"}, "bader_charges_e": {"O82": -1.23, "Hf103": 2.43}, "gap_eV": {"r²SCAN+rVV10": 2.58, "HSE06-D3(BJ)": 3.53}, "band_edges_from_the_vacuum_eV": {"r²SCAN+rVV10": {"highest_filled": -5.11, "lowest_empty": -2.53}, "HSE06-D3(BJ)": {"highest_filled": -5.75, "lowest_empty": -2.22}}, "dipole_e_Å": 0.61}, {"state": "the leaving gas", "is": "a molecule of C₂H₇N", "lengths_Å": {"H99–N114": 1.01}, "bonded_neighbours_Å": {"H99": "N114 1.01", "N114": "H99 1.01, C113 1.45, C115 1.45"}, "bader_charges_e": {"H99": 0.34, "N114": -1.03}, "homo_lumo_gap_eV": {"r²SCAN+rVV10": 5.15, "HSE06-D3(BJ)": 5.6}}], "positions_Å": {"the surface after the step": "Ta72 8.03 3.80 15.92; O82 8.58 4.30 17.60; Hf103 8.93 5.68 19.05; C104 8.52 3.72 21.14; N105 9.48 4.73 20.73; C106 10.64 4.78 21.59; H107 8.96 2.71 21.13; H108 8.13 3.92 22.15; H109 7.66 3.70 20.46; H110 10.37 5.02 22.62; H111 11.34 5.55 21.24; H112 11.17 3.82 21.60; C122 6.37 6.86 20.54; N123 7.26 6.73 19.41; C124 6.82 7.50 18.26; H125 6.72 6.26 21.37; H126 5.34 6.54 20.29; H127 6.31 7.91 20.87; H128 7.50 7.36 17.40; H129 5.81 7.23 17.93; H130 6.82 8.58 18.49; C131 10.45 8.37 18.19; N132 10.36 6.96 18.50; C133 11.63 6.27 18.29; H134 9.48 8.85 18.37; H135 11.19 8.87 18.82; H136 10.74 8.53 17.14; H137 11.53 5.20 18.55; H138 11.95 6.32 17.25; H139 12.42 6.67 18.93"}}, {"sort": "a reaction in which the face's O–H bond parts", "equation": "Hf(NMe₂)₄ → HfC₈H₂₄N₄(H₂)*, with what it took from the face in brackets", "reacting_bonds": {"where_the_path's_search_began": "as in a pose that reacted while it was relaxed", "bonds_to_form": ["N105–H99", "N123–H101"], "bonds_to_break": ["O82–H99"], "bonds_free_to_break_or_stay": ["O100–H101"]}, "outcome": "No barrier was found along this path. DFT followed it downhill to the reacted state. It starts 0.28 eV below the reactants apart, with the gas's nearest atom 2.2 Å from one of the surface's.", "values": [{"quantity": "reaction energy with all the products on the surface, from the reactants apart", "eV": {"r²SCAN+rVV10": -3.14, "HSE06-D3(BJ)": -3.31, "optB88-vdW": -3.21, "rev-vdW-DF2": -2.77, "ωB97M-V": -3.23, "r²SCAN+rVV10 on a finer k-mesh": -3.15}, "agreement": "The slab's 5 methods with dispersion agree on the sign, and span 0.54 eV, or 17% of r²SCAN+rVV10's value."}], "states": [{"state": "the path's end", "is": "a minimum", "energy_eV": -3.14, "lengths_Å": {"N105–H99": 1.03, "N123–H101": 1.05, "O82–H99": 4.08, "O100–H101": 1.67}, "bonded_neighbours_Å": {"O82": "Ta72 1.75", "H99": "N105 1.03", "O100": "Ta83 1.80", "H101": "N123 1.05", "N105": "H99 1.03, C104 1.48, C106 1.48, Hf103 2.29", "N123": "H101 1.05, C124 1.47, C122 1.48, Hf103 2.26"}, "bader_charges_e": {"O82": -1.06, "H99": 0.44, "O100": -1.15, "H101": 0.49, "N105": -1.15, "N123": -1.19, "sum over the atoms from the gas": 0.71}, "gap_eV": {"r²SCAN+rVV10": 2.96, "HSE06-D3(BJ)": 3.89}, "dipole_e_Å": 0.85, "other_bonds_since_the_reactants": "O97–Hf103 formed"}]}, {"sort": "scission of its Hf–NMe₂ bond", "equation": "Hf(NMe₂)₄ → Hf(NMe₂)₃* + NMe₂*", "reacting_bonds": {"where_the_path's_search_began": "with the molecule's Hf brought to an OH bonded to one Ta, and its N to a Ta atom bonded to five O, across the bond between those", "bonds_to_form": ["Hf103–O82", "N114–Ta72"], "bonds_to_break": ["Hf103–N114"], "bonds_free_to_break_or_stay": ["O82–Ta72"]}, "outcome": "One saddle was found on the path. DFT relaxed another start to a lower form of the product than the path's end, and that gives the reaction energy. No way to it was joined.", "doubts": ["Some of these results are doubtful; see the notes after them."], "values": [{"quantity": "barrier, from the bound molecule to the highest saddle", "eV": {"r²SCAN+rVV10": 0.3, "HSE06-D3(BJ)": 0.15, "optB88-vdW": 0.11, "rev-vdW-DF2": 0.18, "ωB97M-V": 0.3, "r²SCAN+rVV10 on a finer k-mesh": 0.28}, "agreement": "The slab's 5 methods with dispersion span 0.19 eV, or 63% of r²SCAN+rVV10's value."}, {"quantity": "energy of the highest saddle, from the reactants apart", "eV": {"r²SCAN+rVV10": -1.91, "HSE06-D3(BJ)": -2.02, "optB88-vdW": -2.07, "rev-vdW-DF2": -1.65, "ωB97M-V": -2.0, "r²SCAN+rVV10 on a finer k-mesh": -1.92}, "agreement": "The slab's 5 methods with dispersion agree on the sign, and span 0.42 eV, or 22% of r²SCAN+rVV10's value."}, {"quantity": "reaction energy with all the products on the surface, from the reactants apart", "eV": {"r²SCAN+rVV10": -2.35, "HSE06-D3(BJ)": -2.44, "optB88-vdW": -2.44, "rev-vdW-DF2": -2.02, "ωB97M-V": -2.42, "r²SCAN+rVV10 on a finer k-mesh": -2.35}, "agreement": "The slab's 5 methods with dispersion agree on the sign, and span 0.42 eV, or 18% of r²SCAN+rVV10's value."}], "states": [{"state": "the saddle", "is": "a saddle", "energy_eV": -1.91, "lengths_Å": {"Hf103–O82": 2.11, "N114–Ta72": 2.03, "Hf103–N114": 3.09, "O82–Ta72": 2.13}, "angles_deg": {"N114–Hf103–O82": 54, "Ta72–O82–Hf103": 116, "Hf103–N114–Ta72": 87, "O82–Ta72–N114": 75}, "imaginary_wavenumber_per_cm": 49, "bonded_neighbours_Å": {"Ta72": "O68 1.92, O66 1.93, O56 1.96, O63 2.07, O82 2.13, N114 2.03", "O82": "H99 0.97, Hf103 2.11, Ta72 2.13", "Hf103": "N105 2.00, N123 2.00, N132 2.03, O82 2.11", "N114": "C115 1.46, C113 1.47, Ta72 2.03"}, "bader_charges_e": {"Ta72": 2.98, "O82": -1.29, "Hf103": 2.43, "N114": -1.25, "sum over the atoms from the gas": 0.3}, "gap_eV": {"r²SCAN+rVV10": 2.43, "HSE06-D3(BJ)": 3.38}, "dipole_e_Å": 0.62}, {"state": "the products together on the surface", "bonded_neighbours_Å": {"Ta72": "O66 1.96, O68 1.98, O56 1.99, O63 2.02, O82 2.24, N114 1.96", "O82": "H99 0.97, Hf103 2.14, Ta72 2.24", "Hf103": "N123 2.04, N132 2.07, N105 2.07, O82 2.14, O97 2.26", "N114": "C113 1.45, C115 1.45, Ta72 1.96"}, "bader_charges_e": {"Ta72": 2.96, "O82": -1.29, "Hf103": 2.52, "N114": -1.22}, "gap_eV": {"r²SCAN+rVV10": 1.89, "HSE06-D3(BJ)": 2.79}, "dipole_e_Å": 0.45}], "notes_on_the_results": {"doubts": ["In the saddle the molecule comes within 2.6 Å of its periodic image, so the values are those of a crowded layer."]}}], "rates": {"about": "Rates are by transition-state theory, from each named method's energies on r²SCAN+rVV10's structures, with a value for each temperature. The spread is the range of the methods' logarithms. rev-vdW-DF2 and optB88-vdW are close kin, so their agreement shows little. Gases are ideal, with their translation, rigid rotation, symmetry number and spin. Calculated vibrations are r²SCAN+rVV10's harmonic ones, of the whole molecule and of the surface's light atoms that it engages. A small imaginary one counts as real, and any under 50 cm⁻¹ is raised to that. Estimated vibrations come from a rule of ours, which turns a gas's rigid motions into soft vibrations and is fitted to calculated ones, so their prefactors are only typical ones. On 919 calculated states, most of them outside that fit, it misses the free energy's thermal part by 12% on average (about 13-fold in a rate at 280 °C), and by far more with bulky ligands, so it's shifted to match a like calculated state where there is one. Every site is taken to cover 0.2 nm², to match the calculated one, to ignore its neighbours and to trap each molecule that strikes it while it's empty. Desorption follows from that by detailed balance. “At once” marks a constant over kT/h, about 10¹³ s⁻¹, where this theory fails and no spread is given. A reaction's rate is how fast an unreacted site is converted for good, if that were its only reaction. A product can fall back until its by-product leaves, or until a further step uses it up, which is assumed to take a second. Only the time that a site spends unreacted is counted, so a rate can exceed that step's. A reaction with no barrier, whose product lies below the bound molecule, is taken straight from the gas, with no wait as that molecule, so its rate is an upper limit. The rate includes the wait for a molecule, so it can't exceed the collisions, and methods that all reach that limit may still differ on the barrier. Tunnelling, other conformers and a weakly bound molecule's free gliding are left out, so the spread isn't the whole error. These are single steps on an ideal face, and not rates of growth.", "celsius": [150, 250, 350, 450], "gas_pressure_Pa": 10, "log10_collisions_with_a_site_per_second": [4.1, 4.1, 4.0, 4.0], "the_whole_molecule": {"vibrations": "calculated", "entropy_of_adsorption_J_per_mol_K_at_250_C_and_1_bar": -287, "desorption": {"log10_rate_constant_per_second": {"r²SCAN+rVV10": [-1.7, 3.0, 6.2, 8.5], "rev-vdW-DF2": [2.8, 6.7, 9.2, 11.1], "optB88-vdW": [-1.3, 3.3, 6.5, 8.7], "HSE06-D3(BJ)": [-1.3, 3.3, 6.5, 8.7], "ωB97M-V": [-2.8, 2.1, 5.4, 7.8], "spread": [5.6, 4.6, 3.8, 3.3]}}, "log10_share_of_sites_taken_if_it_did_not_react": {"r²SCAN+rVV10": [0.0, 0.0, -2.1, -4.5], "rev-vdW-DF2": [0.0, -2.6, -5.2, -7.1], "optB88-vdW": [0.0, -0.1, -2.4, -4.7], "HSE06-D3(BJ)": [0.0, -0.1, -2.4, -4.7], "ωB97M-V": [0.0, 0.0, -1.4, -3.8], "spread": [0.0, 2.6, 3.8, 3.3]}}, "reactions": [{"equation": "O–H* + Hf(NMe₂)₄ → O–Hf(NMe₂)₃* + HNMe₂", "note": "No barrier was found on the path to its product, so its rate is an upper limit.", "vibrations": "calculated and estimated", "desorption_of_its_by_product": {"log10_rate_constant_per_second": {"r²SCAN+rVV10": [11.5, 12.8, "at once", "at once"], "rev-vdW-DF2": [12.8, "at once", "at once", "at once"], "optB88-vdW": [11.3, 12.6, "at once", "at once"], "HSE06-D3(BJ)": [12.1, "at once", "at once", "at once"], "ωB97M-V": [11.1, 12.5, "at once", "at once"], "spread": [1.7, null, null, null]}}, "log10_chance_that_a_colliding_molecule_reacts_before_it_leaves": {"r²SCAN+rVV10": [0.0, 0.0, 0.0, 0.0], "rev-vdW-DF2": [0.0, 0.0, 0.0, 0.0], "optB88-vdW": [0.0, 0.0, 0.0, 0.0], "HSE06-D3(BJ)": [0.0, 0.0, 0.0, 0.0], "ωB97M-V": [0.0, 0.0, 0.0, 0.0], "spread": [0.0, 0.0, 0.0, 0.0]}, "log10_rate_per_site_per_second_if_it_were_the_only_reaction": {"r²SCAN+rVV10": [4.1, 4.1, 4.0, 4.0], "rev-vdW-DF2": [4.1, 4.1, 4.0, 4.0], "optB88-vdW": [4.1, 4.1, 4.0, 4.0], "HSE06-D3(BJ)": [4.1, 4.1, 4.0, 4.0], "ωB97M-V": [4.1, 4.1, 4.0, 4.0], "spread": [0.0, 0.0, 0.0, 0.0]}}, {"equation": "Hf(NMe₂)₄ → HfC₈H₂₄N₄(H₂)*, with what it took from the face in brackets", "note": "No barrier was found on the path to its product. By r²SCAN+rVV10 at 350 °C its product mostly falls back, so its rate rests on the assumed further step, and would be higher if that is quicker.", "vibrations": "calculated", "log10_rate_per_site_per_second_if_it_were_the_only_reaction": {"r²SCAN+rVV10": [4.1, 4.1, 3.4, 0.3], "rev-vdW-DF2": [4.1, 3.9, 0.5, -2.3], "optB88-vdW": [4.1, 4.1, 3.7, 0.7], "HSE06-D3(BJ)": [4.1, 4.1, 4.0, 1.4], "ωB97M-V": [4.1, 4.1, 3.8, 0.9], "spread": [0.0, 0.2, 3.5, 3.7]}}, {"equation": "Hf(NMe₂)₄ → Hf(NMe₂)₃* + NMe₂*", "note": "By r²SCAN+rVV10 at 150 °C its product mostly falls back, so its rate rests on the assumed further step, and would be higher if that is quicker.", "vibrations": "calculated and estimated", "over_its_transition_state_from_the_bound_molecule": {"log10_rate_constant_per_second": {"r²SCAN+rVV10": [6.6, 7.7, 8.4, 8.9], "rev-vdW-DF2": [8.0, 8.8, 9.3, 9.7], "optB88-vdW": [8.9, 9.5, 9.9, 10.2], "HSE06-D3(BJ)": [8.3, 9.1, 9.6, 9.9], "ωB97M-V": [6.6, 7.6, 8.4, 8.9], "spread": [2.3, 1.9, 1.5, 1.3]}}, "log10_rate_per_site_per_second_if_it_were_the_only_reaction": {"r²SCAN+rVV10": [2.5, 2.1, -0.2, -2.7], "rev-vdW-DF2": [3.0, 0.1, -2.8, -4.9], "optB88-vdW": [3.8, 3.3, 0.6, -2.0], "HSE06-D3(BJ)": [3.7, 3.2, 0.5, -2.0], "ωB97M-V": [2.3, 2.0, 0.4, -2.1], "spread": [1.5, 3.2, 3.4, 2.9]}}]}, "run_times": ["placing of the adsorbate's starts, by geometry alone: 6 s on 4 vCPUs (Intel Xeon).", "relaxations with a learned potential, and not DFT, 2 runs (139 atoms): 7 to 72 s each on one shared H100.", "anneals by molecular dynamics, and relaxations with a learned potential, and not DFT, 4 runs (129 to 139 atoms): 37 to 63 s each on one shared H100.", "search for poses with the learned potential PET-MAD-S 1.6.0 and D3 (139 atoms): 2,221 s on 16 vCPUs (AMD EPYC).", "r²SCAN+rVV10 relaxation, with the learned potential PET-MAD choosing the steps, 15 runs (102 to 139 atoms): 52 to 349 s each on 16 vCPUs (AMD EPYC).", "r²SCAN+rVV10 single point, with a search for lower electronic states, 21 runs (102 to 139 atoms): 98 to 688 s each on 16 vCPUs (AMD EPYC, Intel Xeon).", "r²SCAN+rVV10 relaxation of a molecule in the DFT code, with the learned potential PET-MAD choosing the steps (37 atoms): 101 s on 16 vCPUs (AMD EPYC).", "r²SCAN+rVV10 single point of a molecule in the DFT code, with a search for lower electronic states, 2 runs (37 atoms): 54 to 61 s each on 16 vCPUs (AMD EPYC).", "search for the step's paths with the learned potential PET-MAD and D3(BJ), 2 runs (139 atoms): 5,292 to 8,382 s each on 16 vCPUs (AMD EPYC).", "first guesses at the step's saddles with the learned potential PET-MAD and D3(BJ), 2 runs (139 atoms): 498 to 520 s each on 16 vCPUs (AMD EPYC).", "searches for saddles and their ends with a learned potential, and not DFT, 6 runs (139 atoms): 32 to 468 s each on one shared H100.", "turning groups about their bonds, with no energies, 2 runs: 3 to 4 s each on 4 vCPUs (AMD EPYC, Intel Xeon).", "checks of the proposed structures with the learned potential PET-MAD and D3(BJ), 2 runs (139 atoms): 436 to 3,422 s each on 8 vCPUs (AMD EPYC).", "r²SCAN+rVV10 search for saddles and their ends in the DFT code, with the learned potential PET-MAD choosing the steps, 3 runs (139 atoms): 429 to 7,035 s each on 16 vCPUs (AMD EPYC).", "r²SCAN+rVV10 relaxation of a molecule in the DFT code, with the learned potential PET-MAD choosing the steps (10 atoms): 18 s on 8 vCPUs (AMD EPYC).", "r²SCAN+rVV10 single point of a molecule in the DFT code, with a search for lower electronic states, 2 runs (10 atoms): 18 to 23 s each on 8 vCPUs (AMD EPYC).", "rev-vdW-DF2 single point of a molecule in the DFT code, with a search for lower electronic states (37 atoms): 31 s on 16 vCPUs (AMD EPYC).", "optB88-vdW single point of a molecule in the DFT code, with a search for lower electronic states (37 atoms): 23 s on 16 vCPUs (AMD EPYC).", "HSE06-D3(BJ) single point of a molecule in the DFT code, with a search for lower electronic states (37 atoms): 22 s on one H200.", "ωB97M-V single point of a molecule in the DFT code, with a search for lower electronic states (37 atoms): 55 s on one H200.", "rev-vdW-DF2 single point of a molecule in the DFT code, with a search for lower electronic states (10 atoms): 16 s on 8 vCPUs (AMD EPYC).", "optB88-vdW single point of a molecule in the DFT code, with a search for lower electronic states (10 atoms): 15 s on 8 vCPUs (AMD EPYC).", "HSE06-D3(BJ) single point of a molecule in the DFT code, with a search for lower electronic states (10 atoms): 20 s on 8 vCPUs (AMD EPYC).", "ωB97M-V single point of a molecule in the DFT code, with a search for lower electronic states (10 atoms): 46 s on 8 vCPUs (AMD EPYC).", "rev-vdW-DF2 single point, with a search for lower electronic states, 4 runs (102 to 139 atoms): 52 to 112 s each on 16 vCPUs (AMD EPYC).", "optB88-vdW single point, with a search for lower electronic states, 4 runs (102 to 139 atoms): 66 to 117 s each on 16 vCPUs (AMD EPYC, Intel Xeon).", "HSE06-D3(BJ) single point, with a search for lower electronic states, 2 runs (102 to 139 atoms): 20 to 33 s each on one H200.", "ωB97M-V single point, with a search for lower electronic states, 3 runs (102 to 139 atoms): 53 to 70 s each on one H200.", "rev-vdW-DF2 single points on 2 structures in the DFT code, with a search for lower electronic states (139 atoms): 120 s on 16 vCPUs (AMD EPYC).", "optB88-vdW single points on 2 structures in the DFT code, with a search for lower electronic states (139 atoms): 124 s on 16 vCPUs (AMD EPYC).", "HSE06-D3(BJ) single points on 2 structures in the DFT code, with a search for lower electronic states (139 atoms): 41 s on one H200.", "ωB97M-V single points on 2 structures in the DFT code, with a search for lower electronic states (139 atoms): 105 s on one H200.", "r²SCAN+rVV10 single points on 2 structures in the DFT code, with a search for lower electronic states (139 atoms): 864 s on 16 vCPUs (AMD EPYC).", "rev-vdW-DF2 single points on 3 structures in the DFT code, with a search for lower electronic states (139 atoms): 314 s on 16 vCPUs (AMD EPYC).", "optB88-vdW single points on 3 structures in the DFT code, with a search for lower electronic states (139 atoms): 315 s on 16 vCPUs (AMD EPYC).", "HSE06-D3(BJ) single points on 3 structures in the DFT code, with a search for lower electronic states (139 atoms): 83 s on one H200.", "ωB97M-V single points on 3 structures in the DFT code, with a search for lower electronic states (139 atoms): 168 s on one H100.", "r²SCAN+rVV10 single points on 3 structures in the DFT code, with a search for lower electronic states (139 atoms): 1,465 s on 16 vCPUs (AMD EPYC).", "r²SCAN+rVV10 force constants by finite differences in the DFT code, 14 runs (37 to 139 atoms): 311 to 2,289 s each on 16 vCPUs (AMD EPYC, Intel Xeon).", "HSE06-D3(BJ) single point, with a search for lower electronic states (139 atoms): 26 s on one H100.", "HSE06-D3(BJ) single point, with a search for lower electronic states (139 atoms): 647 s on 16 vCPUs (Intel Xeon).", "ωB97M-V single point, with a search for lower electronic states (139 atoms): 3,049 s on 16 vCPUs (Intel Xeon)."]}